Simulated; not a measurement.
{"formula": "SrPd4CuIn2", "space_group": "R-3m", "property": "relaxed structure and formation energy", "method": {"name": "r²SCAN", "program": "dft", "known_error": "On alloys and other crystals with few anions or none in our tests, it missed measured formation enthalpies by 0.05 eV per atom and volumes by 1.5% on average. Its competing phases and elements may have used any of our builds. Put on one zero, their energies agreed within 0.13 meV per atom in nine of ten, but about one magnetic run in fifty ended in another state."}, "notes": ["A learned potential took the relaxation's first steps, and DFT finished it. No distortion of lower symmetry was looked for, except any that an order of spins or orbitals brings, so the crystal may be unstable against one.", "The hull is built from a list of measured and predicted phases of these elements, in the same method. Most of those were relaxed by a learned potential and then loosely by DFT, which in a few left the potential's cell as it was.", "In our tests the cohesive energies of 22 transition metals missed by 0.4 eV per atom on average, and a compound carries its elements' errors in proportion.", "The states at the Fermi level are averaged over about 0.1 eV.", "A label such as Pd1 counts that element's sites, in the structure's order.", "The formation energy is relative to fcc Sr (ferromagnetic in r²SCAN, unlike the real metal; the moments lower that metal by about 8 meV per Sr atom), fcc Pd (ferromagnetic in r²SCAN, unlike the real metal; the moments lower that metal by about 10 meV per Pd atom), fcc Cu and tetragonal In.", "Our list of phases has no other structure of this formula, so none was compared."], "structure": {"cell": {"a": 4.484, "c": 26.776}, "sites": [["Sr", "3a", 0, 0, 0], ["Pd", "6c", 0, 0, 0.1315], ["Pd", "6c", 0, 0, 0.4066], ["Cu", "3b", 0, 0, 0.5], ["In", "6c", 0, 0, 0.2349]], "relaxed_in": "r²SCAN", "before_relaxation": {"source": "a calculated one from the Alexandria database", "space_group": "R-3m", "cell": {"a": 4.566, "c": 26.525}, "sites": [["Sr", "3a", 0, 0, 0], ["Pd", "6c", 0, 0, 0.1293], ["Pd", "6c", 0, 0, 0.4049], ["Cu", "3b", 0, 0, 0.5], ["In", "6c", 0, 0, 0.2352]]}}, "values": {"formation_energy_eV_per_atom": -0.516, "energy_above_hull_meV_per_atom": 75, "cohesive_energy_eV_per_atom": 3.88, "band_gap_eV": 0.0, "states_at_fermi_level_per_eV_per_atom": 0.45, "unenhanced_sommerfeld_coefficient_mJ_per_K2_per_mol_of_atoms": 1.07, "density_g_per_cm3": 8.62, "volume_Å3_per_atom": 19.43, "magnetic_order": "none", "dimensions_of_bonding": 3, "is_polar": false, "nearest_neighbours_Å": {"Pd–Cu": 2.5, "Pd–In": 2.68, "Sr–Pd": 3.25}, "neighbours": {"Sr": "8 Pd (6 at 3.25 and 2 at 3.52 Å) and 6 In at 3.70 Å", "Pd1": "4 In (3 at 2.74 and 1 at 2.77 Å), 3 Cu at 2.75 Å, 6 Pd (3 at 3.02 and 3 at 3.20 Å) and 1 Sr at 3.52 Å", "Pd2": "1 Cu at 2.50 Å, 3 In at 2.68 Å, 3 Pd at 3.02 Å and 3 Sr at 3.25 Å", "Cu": "8 Pd (2 at 2.50 and 6 at 2.75 Å) [cube]", "In": "7 Pd (3 at 2.68, 3 at 2.74 and 1 at 2.77 Å), 3 Cu at 3.17 Å and 3 Sr at 3.70 Å"}, "lowest_mixture_of_other_formulas": [{"formula": "SrPd3In2", "space_group": "P6mm", "share_of_atoms": 0.529, "formation_energy_eV_per_atom": -0.719, "structure_is_from": "our own calculations"}, {"formula": "Pd2CuIn", "space_group": "I4/mmm", "share_of_atoms": 0.294, "formation_energy_eV_per_atom": -0.442, "structure_is_from": "OQMD"}, {"formula": "Sr3Pd7Cu2", "space_group": "R-3m", "share_of_atoms": 0.088, "formation_energy_eV_per_atom": -0.534, "structure_is_from": "Alexandria"}, {"formula": "Sr2Pd5Cu5", "space_group": "Pmmm", "share_of_atoms": 0.088, "formation_energy_eV_per_atom": -0.372, "structure_is_by_analogy": true}], "energy_above_that_mixture_meV_per_atom": 75}, "notes_on_the_results": {"notes": ["No lower state came from starting with parallel spins."]}, "run_times": {"relaxation_and_ground_state": ["The learned potential PET-MAD, first guess at the structure, which DFT may not use (8 atoms): 12 s on 4 vCPUs (AMD EPYC).", "r²SCAN single point, 5 runs (8 atoms): from 7 s (64 k-points, spin-polarised) to 12 s (256 k-points, spin-polarised, light settings) on 4 vCPUs (AMD EPYC), summing to 49 s.", "r²SCAN relaxation, 2 runs (8 atoms): 11 s (722 k-points, 4 steps) and 12 s (338 k-points, 6 steps) on 16 vCPUs (AMD EPYC).", "r²SCAN single point with band energies (8 atoms, 338 k-points, bands at 156 k-points): 14 s on 16 vCPUs (AMD EPYC).", "Together these used 14 vCPU-minutes."]}}